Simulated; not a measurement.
{"formula": "YbCl2", "space_group": "Pbca", "property": "relaxed structure and ground state", "method": {"name": "PBE0", "program": "our DFT code", "in_general": "The crystal is relaxed with density functional theory in our DFT code, a plane-wave PAW code, using PBE0, a hybrid functional with a quarter of exact exchange, with spin. DFT starts from a learned potential's guess (PET-MAD or PET-OMat) where that lies near the starting structure, and from the starting structure too where the guess goes far. A few collinear magnetic orders are tried wherever a moment survives, and the relaxation keeps the starting symmetry unless such an order lowers it. All this is at 0 K, for perfectly ordered crystals, without zero-point energy, spin–orbit coupling, a Hubbard U or long-range dispersion forces. Here r²SCAN relaxes each crystal first and searches its magnetic orders. PBE0 then relaxes it again on a coarser k-mesh, and its energy is corrected to the usual mesh by the change that r²SCAN shows between the two. In HSE06, where we tested it, that leaves an error of about 2 meV per atom in an insulator, and up to 20 in a metal. Where both functionals give a crystal no moments and a gap of over 0.15 eV, and r²SCAN shows that the coarser mesh displaces its structure, that is corrected in the same way.", "caveats": ["Here k is in the reciprocal axes of the conventional cell. PBE0 is meant for wide gaps. In our tests, those that it put under 5 eV were 0.5 eV too wide on average, though ZnO's and AgCl's were a little too narrow.", "With divalent ytterbium a hybrid's gap can depend on the code. In HSE06, on the same structures of YbS, YbSe and YbTe, VASP's gap was narrower than that of our DFT code by 12 to 17%, which is about 0.1 eV. In those DFT code is probably nearer to HSE06's own result, since its all-electron and PAW gaps differed by 1% in YbSe, though no independent code has confirmed that. YbB₆ went the other way, with a small gap in VASP and none in our DFT code."]}, "notes": ["Yb's 4f electrons are in the valence. Functionals often place such levels poorly, and we haven't tested PBE0 on them."], "values": {"volume_Å3_per_atom": 26.08, "density_g_per_cm3": 5.18, "formation_energy_eV_per_atom": -2.517, "band_gap_eV": 4.14, "least_direct_gap_eV": 4.14, "magnetic_order": "none"}, "structure": {"cell": {"a": 6.754, "b": 13.295, "c": 6.97}, "sites": [["Yb", "8c", 0.2329, 0.113, 0.0429], ["Cl", "8c", 0.0005, 0.027, 0.738], ["Cl", "8c", 0.1393, 0.7076, 0.3806]], "relaxed_in": "PBE0", "starting_structure": "a calculated one from the Materials Project", "before_relaxation": {"space_group": "Pbca", "cell": {"a": 6.635, "b": 13.047, "c": 6.851}, "sites": [["Yb", "8c", 0.2323, 0.1123, 0.0446], ["Cl", "8c", 0.0001, 0.0276, 0.7378], ["Cl", "8c", 0.1372, 0.7086, 0.379]]}}, "notes_on_the_results": {"notes": ["Relaxed YbCl₂: space group Pbca, 24 atoms in the primitive cell, 26.08 Å³ per atom, 5.18 g/cm³", "Neighbours: Yb has 7 Cl at 2.78 to 2.92 Å. Cl1 has 4 Yb (2 at 2.88, 1 at 2.90 and 1 at 2.92 Å). Cl2 has 3 Yb (1 at 2.78, 1 at 2.81 and 1 at 2.86 Å).", "DFT ends in this structure both from the starting structure and from a learned potential's guess. Those two relaxations were in r²SCAN, from whose result PBE0 went on.", "Formation energy: −2.517 eV per atom, from fcc Yb (space group Fm-3m) and Cl₂ molecules.", "Magnetism: no moments.", "r²SCAN had relaxed the crystal to 24.83 Å³ per atom.", "Band gap (PBE0): 4.14 eV, direct, at Γ. The valence bands are as high at the zone-boundary point k = (0.5, 0, 0), to within 0.01 eV. On this structure r²SCAN's gap is 1.16 eV, and direct. Here k is in the reciprocal axes of the conventional cell. PBE0 is meant for wide gaps. In our tests, those that it put under 5 eV were 0.5 eV too wide on average, though ZnO's and AgCl's were a little too narrow."]}, "run_times": {"this_calculation": ["Our DFT code, r²SCAN single point, 3 runs (24 atoms): from 9 s (8 k-points) to 1.7 min (18 k-points, spin-polarised) on 4 vCPUs (AMD EPYC), summing to 3.5 min.", "Our DFT code, r²SCAN single point, 2 runs (24 atoms, 64 k-points): 11 to 17 s each on 16 vCPUs (AMD EPYC).", "Our DFT code, r²SCAN relaxation, 2 runs (24 atoms, 18 k-points): 18 s (4 steps) and 36 s (7 steps) on 16 vCPUs (AMD EPYC).", "Our DFT code, PBE0 relaxation (24 atoms, 8 k-points, 6 steps): 9.5 min on 16 vCPUs (Intel Xeon).", "Our DFT code, r²SCAN single point with band energies, 2 runs (24 atoms, 18 k-points): 12 s (bands at 28 k-points) and 18 s (bands at 54 k-points) on 16 vCPUs (AMD EPYC).", "Our DFT code, PBE0 single point with band energies (24 atoms, 24 k-points, bands at 1 k-point): 2.2 min on 32 vCPUs (AMD EPYC).", "Together these used 4.5 vCPU-hours."]}}